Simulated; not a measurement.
{"formula": "Y3ScO6", "space_group": "Ia-3", "property": "point defect", "of": {"defect": "Sc on Y's site"}, "method": {"name": "HSE06 supercell at one k-point, with the atoms held where r²SCAN left them after a search in PBEsol, and corrected for its size", "program": "VASP 6.6.1, with our DFT code for the band gap and the permittivities, and pydefect 0.10.1 for the correction", "known_error": "This sort of defect wasn't checked systematically, but donors' levels deeper than 0.1 eV were 0.3 eV from measured ones on average, and anion vacancies' 0.5 eV; it binds localised holes less deeply than our study in r²SCAN, by up to 2 eV in the widest gaps."}, "notes": ["VASP then ran HSE06 on five of the defect's structures and on the perfect cell, with the atoms held. Those are the states that were stable in r²SCAN or might become so, with any other spin that lay lowest in PBEsol but that neither of the two could hold, and the hybrid hasn't tested any other charge. The valence-band top is the perfect cell's highest level, moved by r²SCAN's step from its k-point to the true top, and the gap of 5.4 eV is HSE06's by our DFT code.", "An electron that might trap itself beside it wasn't sought.", "The remaining notes are on the crystal's structure and ground state.", "The gap in r²SCAN is typically 20 to 30% too narrow, by our tests."], "caution": "Some of these results are doubtful; see the notes after them.", "values": {"stable_charges": null, "transition_levels": null}, "structure": {"cell": {"a": 10.421}, "sites": [["Y", "24d", 0.2856, 0, 0.25], ["Sc", "8a", 0, 0, 0], ["O", "48e", 0.0921, 0.1357, 0.6277]], "relaxed_in": "r²SCAN", "starting_structure": "an ordered model of a disordered alloy, made by putting other elements into a structure from the Materials Project or the Crystallography Open Database and relaxing it with the learned potential PET-OMat"}, "ground_state": {"method": "r²SCAN", "program": "our DFT code", "energy_above_hull_meV_per_atom": 29, "magnetic_order": "none"}, "notes_on_the_results": {"notes": ["Charges from +2 to −2 were calculated, in a supercell of 80 atoms whose images lie 10.4 Å apart. There, at one mean-value k-point, away from Γ, VASP relaxed 17 defect structures with PBEsol, and then, with r²SCAN, the best at each charge that the defect held. A relaxation stops, often at its first step in the second functional, once it is predicted to gain under 4 meV more in the first or 8 meV in the second, and that gain is counted. One that runs out of steps may have up to 50 meV left. The size correction (after Kumagai and Oba) uses a static permittivity of 14.5.", "Its levels in HSE06 aren't settled, since the study in r²SCAN, with self-interaction taken out, traps a hole on it, and the hybrid binds it less than that study does, and by under 0.6 eV if at all, on a structure from that study.", "Counting from the valence-band top, the study from r²SCAN's energies, in the same gap, has (+2/+1) unsettled at 0.48 eV; (+1/0) at 0.76 eV; (0/−1) at 5.11 eV. That study's energy at a charge of +1 isn't plain r²SCAN's, whose self-interaction tends to spread a carrier. The trapped hole's energy is taken from its orbital, as calculated in the same structure without that carrier.", "These further numbers aren't settled. By HSE06's own states, at +2, +1, 0, −1 and −2, the metastable (+1/0) lies 0.45 eV above the valence-band top, (+2/0) lies 0.72 eV above the valence-band top and (0/−1) lies 0.15 eV below the conduction-band bottom.", "The remaining notes are on the crystal's structure and ground state.", "The crystal lies 29 meV per atom above another structure of this formula, one built by analogy with a form of Ho₃ScO₆, in space group R-3."]}, "run_times": {"this_property": ["Our DFT code, r²SCAN single point (40 atoms, 3×3×3 k-mesh): 14 s on 4 vCPUs (Intel Xeon).", "Our DFT code, HSE06 single point with band energies (40 atoms, 2×2×2 k-mesh, bands at 1 k-point): 62 s on 16 vCPUs (AMD EPYC).", "Our DFT code, r²SCAN single point with band energies (40 atoms, 32 k-points, bands at 4 k-points): 19 s on 4 vCPUs (Intel Xeon).", "Our DFT code, r²SCAN DFPT Γ-point phonons, permittivity and Born charges with their ground state (40 atoms, 3×3×3 k-mesh, further k-points of its own for the field's response): 97 s on 16 vCPUs (AMD EPYC).", "pydefect, finite-size charge corrections, 27 runs: 2 to 5 s each on 4 vCPUs, summing to 70 s.", "Its runs, timed or not, include those on the perfect crystal, and the semilocal search for the defect's structures."]}}